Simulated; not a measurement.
{"formula": "Li2GeO3", "space_group": "Cmc2_1", "property": "band gap under pressure", "method": {"name": "r²SCAN, from cells of slightly less and more volume with the shape and atoms relaxed, at 0 K", "program": "dft", "known_error": "In our tests of r²SCAN on nine mostly stiff crystals without moments, the gap's dE/d ln V was on average 1.0 eV from the measured one and its dE/dP 7 meV per GPa, though a soft crystal's error per GPa can be many times that."}, "notes": ["The remaining notes are on the crystal's structure and ground state.", "The gap in r²SCAN is typically 20 to 30% too narrow, by our tests."], "caution": "The crystal's structure or ground state is in some doubt; see the notes after the results.", "values": {"gap_slope_with_pressure_meV_per_GPa": 39.6, "gap_slope_with_log_volume_eV": -2.99, "least_direct_gap_slope_with_log_volume_eV": -2.13, "hydrostatic_bulk_modulus_GPa": 75.6}, "structure": {"cell": {"a": 9.583, "b": 5.449, "c": 4.852}, "sites": [["Li", "8b", 0.1755, 0.158, 0], ["Ge", "4a", 0, 0.3209, 0.4912], ["O", "4a", 0, 0.3655, 0.8621], ["O", "8b", 0.1532, 0.1813, 0.3974]], "relaxed_in": "r²SCAN", "starting_structure": "a measured one from the Crystallography Open Database"}, "ground_state": {"method": "r²SCAN", "program": "dft", "energy_above_hull_meV_per_atom": 5, "band_gap_eV": 4.48, "magnetic_order": "none"}, "notes_on_the_results": {"notes": ["With 2% less and more volume (steps of 0.02 in ln V), and the shape and atoms relaxed, the pressure changes by +1.59 and −1.44 GPa, which is a bulk modulus of 75.6 GPa. Each 1% of volume changes a by 0.33%, b by 0.38% and c by 0.29%.", "The r²SCAN gap changes by +61 meV when squeezed and by −59 meV when stretched, so dE/d ln V is −2.99 eV and dE/dP is 39.6 meV per GPa.", "The least direct gap changes by +43 meV when squeezed and by −42 meV when stretched, so its dE/d ln V is −2.13 eV and its dE/dP is 28.2 meV per GPa.", "The remaining notes are on the crystal's structure and ground state.", "The crystal lies 5 meV per atom above another structure of this formula, one built by analogy with a form of Li₂SnO₃, in space group C2/c."]}, "run_times": {"this_property": ["r²SCAN relaxation in a fixed cell, 6 runs (12 atoms, 300 k-points): from 8 s (2 steps) to 17 s (5 steps) on 16 vCPUs (AMD EPYC), summing to 75 s.", "r²SCAN single point with band energies, 3 runs (12 atoms, bands at 52 k-points): from 11 s (72 k-points) to 13 s (96 k-points) on 4 vCPUs (AMD EPYC), summing to 37 s.", "Together these used 22 vCPU-minutes."]}}